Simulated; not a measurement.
{"formula": "Rb2Cu3CrF12", "space_group": "C2/m", "property": "relaxed structure and formation energy", "method": {"name": "r²SCAN+U (U = 1 eV on Cr)", "program": "dft", "known_error": "On oxides and halides with a U in our tests, it missed measured formation enthalpies by 0.03 eV per atom and volumes by 1% on average. Its competing phases and elements may have used any of our builds. Put on one zero, their energies agreed within 0.13 meV per atom in nine of ten, but about one magnetic run in fifty ended in another state."}, "notes": ["A learned potential took the relaxation's first steps, and DFT finished it. No distortion of lower symmetry was looked for, except any that an order of spins or orbitals brings, so the crystal may be unstable against one.", "The hull is built from a list of measured and predicted phases of these elements, in the same method. Most of those were relaxed by a learned potential and then loosely by DFT, which in a few left the potential's cell as it was.", "The energies of the metals with a U, and of O₂, F₂ and Cl₂, each have a shift that is fitted to measured formation enthalpies.", "In our tests on fluorides of Cr and Co, the method favoured the metal's higher valence by about 0.2 eV per metal atom, which bears on the energy above the hull.", "A label such as Cu1 counts that element's sites, in the structure's order.", "The formation energy is relative to bcc Rb, fcc Cu, Cr's fitted energy and F₂'s fitted energy.", "Our list of phases has no other structure of this formula, so none was compared.", "r²SCAN+U can choose the wrong magnetic order, or give one to a crystal that really has none."], "caution": "Some of these results are doubtful; see the notes after them.", "structure": {"cell": {"a": 12.094, "b": 7.209, "c": 7.381, "beta": 124.91}, "sites": [["Rb", "4i", 0.3812, 0, 0.6448], ["Cu", "2a", 0, 0, 0], ["Cu", "4e", 0.25, 0.25, 0], ["Cr", "2c", 0, 0, 0.5], ["F", "4i", 0.0898, 0, 0.3591], ["F", "4i", 0.3238, 0, 0.0615], ["F", "8j", 0.1185, 0.1956, 0.6838], ["F", "8j", 0.1267, 0.192, 0.0706]], "relaxed_in": "r²SCAN+U (U = 1 eV on Cr)", "before_relaxation": {"source": "a calculated one from the Alexandria database", "space_group": "R-3m", "cell": {"a": 7.266, "c": 18.096}, "sites": [["Rb", "6c", 0, 0, 0.3801], ["Cu", "9d", 0.5, 0, 0.5], ["Cr", "3a", 0, 0, 0], ["F", "18h", 0.1306, 0.8694, 0.9423], ["F", "18h", 0.132, 0.868, 0.1897]]}}, "values": {"formation_energy_eV_per_atom": -2.41, "energy_above_hull_meV_per_atom": 6, "band_gap_eV": 0.0, "states_at_fermi_level_per_eV_per_atom": 0.2, "unenhanced_sommerfeld_coefficient_mJ_per_K2_per_mol_of_atoms": 0.47, "density_g_per_cm3": 4.04, "volume_Å3_per_atom": 14.66, "magnetic_order": "ferrimagnetic", "kind_of_order_is_decided_in_this_method": true, "net_moment_μB_per_formula_unit": 1.0, "dimensions_of_bonding": 3, "is_polar": false, "nearest_neighbours_Å": {"Cr–F": 1.89, "Cu–F": 1.89, "Rb–F": 2.89}, "neighbours": {"Rb": "15 F at 2.89 to 3.63 Å [2 more F at 3.80 Å]", "Cu1": "6 F (4 at 1.90 and 2 at 2.22 Å) [CuF₆ octahedron, uneven bonds, angles 85 to 95°]", "Cu2": "6 F (2 at 1.89, 2 at 1.95 and 2 at 1.97 Å) [CuF₆ octahedron, angles 87 to 93°]", "Cr": "6 F (2 at 1.89 and 4 at 1.91 Å) [CrF₆ octahedron, angles 85 to 95°]", "F1": "1 Cr at 1.89 Å, 1 Cu at 2.22 Å (Cr–F–Cu 128°) and 1 Rb at 2.89 Å", "F2 and F4": "2 Cu at 1.89 to 1.95 Å (136° apart) and 1 Rb at 2.93 to 3.09 Å", "F3": "1 Cr at 1.91 Å, 1 Cu at 1.97 Å (Cr–F–Cu 139°) and 2 Rb at 3.27 and 3.49 Å"}, "shortest_distances_of_other_pairs_Å": {"Cu–Cu": 3.52, "Cu–Cr": 3.64}, "lowest_mixture_of_other_formulas": [{"formula": "RbCu2F6", "space_group": "Fd-3m", "share_of_atoms": 0.5, "formation_energy_eV_per_atom": -2.128, "structure_is_from": "Alexandria"}, {"formula": "RbCuCrF6", "space_group": "P2_1/c", "share_of_atoms": 0.5, "formation_energy_eV_per_atom": -2.705, "structure_is_by_analogy": true}], "energy_above_that_mixture_meV_per_atom": 6}, "notes_on_the_results": {"notes": ["The states at the Fermi level are averaged over about 0.1 eV. Its bands overlap so little that this average may be what gives it most of them, so they and the Sommerfeld coefficient are only rough.", "The crystal's relaxation began in space group R-3m with 18 atoms in the primitive cell, and didn't keep that symmetry.", "Through its 6 F, each Cu shares corners with 4 Cu (Cu–F–Cu 136°) and 2 Cr. Through its 6 F, Cr shares corners with 6 Cu. That count leaves out Rb.", "Occupations of the d shells' natural orbitals, out of 1 for each spin, with U = 1 eV on Cr: Cr, majority 0.97, 0.95 × 2, 0.26, 0.23 and minority 0.21, 0.20, 0.10, 0.09, 0.08.", "The electrons with a U may settle in several states, and this is the lowest that a search found in this cell.", "Any gap is under 0.05 eV, as the valence and conduction bands touch or nearly do. They are at most 0.01 eV apart.", "The crystal comes out as a metal with its U, which suits insulators: a U favours moments, and an order of charges or orbitals that would open a gap can be missed."]}, "run_times": {"relaxation_and_ground_state": ["The learned potential PET-OMat, first guess at the structure, which DFT may not use (18 atoms): 13 s on 4 vCPUs (Intel Xeon).", "r²SCAN+U single point, 10 runs (18 atoms): from 16 s (4×4×4 k-mesh, light settings) to 37 s (48 k-points, spin-polarised) on 4 vCPUs (Intel Xeon), summing to 4.1 min.", "r²SCAN+U single point, 44 runs (spin-polarised): from 7 s (18 atoms, 4×4×4 k-mesh, light settings) to 6.7 min (36 atoms, 192 k-points) on 16 vCPUs, summing to 27 min.", "r²SCAN+U search for the lowest filling of the orbitals, 3 runs (18 atoms, spin-polarised, light settings): from 28 s (2×2×2 k-mesh) to 66 s (16 k-points) on 4 vCPUs (Intel Xeon), summing to 2.2 min.", "r²SCAN+U relaxation, 13 runs (spin-polarised): from 20 s (18 atoms, 162 k-points, 5 steps) to 3.8 min (36 atoms, 72 k-points, 14 steps) on 16 vCPUs, summing to 16 min.", "r²SCAN+U single point with band energies, 3 runs (18 atoms, 432 k-points, spin-polarised): from 33 s (bands at 7 k-points) to 89 s (bands at 51 k-points) on 16 vCPUs (Intel Xeon), summing to 3.4 min.", "Together these used 13 vCPU-hours."]}}